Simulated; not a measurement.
{"formula": "CaMoF6", "space_group": "C2/m", "property": "effective masses", "method": {"name": "r²SCAN+U without spin–orbit coupling or phonons, as the bare bands' conductivity masses, averaged over each edge's carriers at 300 K", "program": "The DFT code and BoltzTraP2 26.3.1"}, "notes": ["A carrier's mass is the harmonic mean over directions.", "The distance to the next band is the least at one k-point, among the states within 0.1 eV of the edge.", "The moments are held in their order, which a real crystal may have lost at 300 K. Another order, even of nearly the same energy, can halve or double a heavy mass.", "Values are capped at 50 mₑ. A heavier mass is only rough, and the interpolation's noise can make it far too light.", "These masses can depend strongly on the U, and with the same U two codes differed by a quarter in one of our tests. Real carriers in such a crystal may hop as small polarons, which are left out.", "The remaining notes are on the crystal's structure and ground state.", "The gap in r²SCAN+U may be too narrow, but a U on Mo or W can also open a gap in a crystal that is really a metal.", "r²SCAN+U can choose the wrong magnetic order, or give one to a crystal that really has none."], "caution": "Some of these results are doubtful; see the notes after them.", "structure": {"cell": {"a": 10.122, "b": 5.947, "c": 5.811, "beta": 125.65}, "sites": [["Ca", "2a", 0, 0, 0], ["Mo", "2d", 0, 0.5, 0.5], ["F", "4i", 0.2636, 0, 0.3454], ["F", "8j", 0.0411, 0.2689, 0.7709]], "relaxed_in": "r²SCAN+U (U = 2.7 eV on Mo)", "starting_structure": "a calculated one from the Alexandria database"}, "values": {"electron_mass_mₑ": 6.1, "electron_masses_by_direction_mₑ": {"along b": 3.5, "along c": 4.8, "normal to the bc plane": "over 50"}, "electron_density_of_states_mass_mₑ": 7.0, "effective_density_of_conduction_states_at_300_K_per_cm3": 4.6e+20, "distance_to_the_next_conduction_band_of_its_spin_eV": 1.07, "hole_mass_mₑ": "over 50", "hole_masses_by_direction_mₑ": {"normal to the bc plane": 40, "along b": "over 50", "along c": "over 50"}, "hole_density_of_states_mass_mₑ": 40, "effective_density_of_valence_states_at_300_K_per_cm3": 6.3e+21, "distance_to_the_next_valence_band_of_its_spin_eV": 0.0}, "ground_state": {"method": "r²SCAN+U", "program": "dft", "energy_above_hull_meV_per_atom": 0, "magnetic_order": "antiferromagnetic", "kind_of_order_is_decided_in_this_method": false}, "notes_on_the_results": {"notes": ["Electrons: 3.55 mₑ along b, 4.83 along c and over 100000 normal to the bc plane, with a harmonic mean of 6.14. Their density-of-states mass, with all bands and valleys, is 6.99 mₑ. At the edge's own wavevector, the next band of its spin lies 1.07 eV higher. Among the states within 0.1 eV of the edge, that vertical distance is no smaller.", "Holes: 40.1 mₑ normal to the bc plane, 150 along b and 180 along c, with a harmonic mean of 81. Their density-of-states mass, with all bands and valleys, is 39.7 mₑ. At the edge's own wavevector, the next band of its spin lies 0.01 eV lower. Among the states within 0.1 eV of the edge, that vertical distance falls to zero.", "The magnetic cell is twice as large as the crystal's primitive cell. That folds the bands, so the next band can be the same one, brought from another wavevector.", "The remaining notes are on the crystal's structure and ground state.", "The crystal's relaxation moved far from the starting structure.", "The magnetic order is undecided, since the lowest states are too close to rank with confidence.", "The gap depends on the order: in r²SCAN+U and on the same k-points, another state, with a net moment of 2.0 μB per formula unit, has a gap that is 0.10 eV narrower."], "on_the_method": {"known_error": "We have no test on magnets or on bands as narrow as its electrons' and holes', whose masses depend strongly on the functional and the U, and whose real carriers often hop as small polarons."}}, "run_times": {"this_property": ["r²SCAN+U single point with band energies, 5 runs (16 atoms, 150 k-points, spin-polarised): from 13 s (bands at 1 k-point) to 48 s (bands at 320 k-points) on 16 vCPUs (AMD EPYC), summing to 2.2 min.", "BoltzTraP2, band interpolation and Boltzmann transport (16 atoms, 6 bands, 189 irreducible k-points): 3 s on 4 vCPUs (Intel Xeon).", "Together these used 36 vCPU-minutes."]}}